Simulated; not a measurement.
{"film": "amorphous In–Ga–Zn oxide (In:Ga:Zn = 5:1:6)", "defect": "one H in an oxygen vacancy", "method": "Plane-wave PAW DFT in VASP 6.6.1, with the potentials In_d, Ga_d_GW, Zn, O and H, at 450 eV, in a periodic amorphous cell of about 72 metal atoms, made self-consistent at the one k-point (¼, ¼, ¼). Each run begins with a rough one in PBEsol, which in a charged cell gives a BRMIX warning, as it starts from neutral atoms. Every run is a single point at a structure that r²SCAN relaxed in our DFT code, in a cell that a learned potential had quenched. A defect's structure is a minimum from a search about one site. It needn't be the lowest there, nor its charge the stable one. The cell has one defect for about 100 O, and a uniform background cancels any charge. Its O are matched to the perfect film's by the least movement, which also names any vacant site, and a distance from the defect is from the nearest of that site and its H. r²SCAN and LAK are meta-GGAs, and HSE06 is a screened hybrid. A quadrupole coupling, as NMR sees it, is C_Q = eQV_zz/h, where V_zz is the largest principal value in size of the electric field gradient at the nucleus, with the atoms at rest and no spin. η is that tensor's asymmetry, from 0 to 1, and near 1 the sign of C_Q means little. Q is 2.85783 for ²H, −25.58 for ¹⁷O, 772 for ¹¹⁵In, 107 for ⁷¹Ga and 122 for ⁶⁷Zn, in mb (Pyykkö, Mol. Phys. 116, 1328, 2018), the last good to 8%. The cores are frozen, so their polarisation is left out. The atoms described are any H, any hydroxyl's O, the nearest metal to any H on metal and, where electrons are trapped, the nearby metal or pair of metals whose spheres gain most s electrons in r²SCAN. Beside an H, those must also match the metals that hold the electrons in our DFT code. If that leaves no O or no metal, the most changed one is added, which is that within 4 Å whose 1s level the defect moves most, up or down. In, Ga and Zn count as bonded to O within 2.65, 2.35 and 2.5 Å, and to H within 2.45, 2.2 and 2.25, and H to O within 1.3.", "film's_making": "The film is modelled by 7 cubic, periodic and stoichiometric cells of 162 atoms, with no surface and no hydrogen of their own. A learned potential cooled each from a melt, at 10 K/ps from 1,900 to 700 K, at no pressure. 1 more of this film's cells was dropped for beginning to crystallise. r²SCAN relaxed the cells to zero pressure, though a cube keeps a shear stress of about 1 GPa, and aged them: it put a vacancy (neutral, and +2) or a proton at each O, or a hydride beside each metal atom, relaxed, undid that and relaxed again, and kept any form that was over 0.04 eV lower with no O–O or metal–metal bond. A wider search can still find lower ones. A sputtered or ALD film isn't made so, and its structure may differ.", "known_errors": "Against PySCF's r²SCAN with all electrons in 11 small molecules, the gradients at In, Ga and Zn were on average 10 to 12% too small with the usual potentials, and 2 to 4% with semicore ones, which free the next s and p shells. With either they were about 4% too small at O, and 3% too large at H. In four cells of amorphous InGaZnO₄, semicore potentials raised In's by 10%, Ga's by 9% and Zn's by 4%. No value here is corrected for that. In five defects' cells with the usual potentials, a cutoff of 600 eV or four k-points moved an element's in r²SCAN by under 1% on average. No larger cell was tried, and no second code has repeated a film.", "lab_check": "Against seven measured couplings of Zn, Ga and O in crystalline oxides and hydroxides, r²SCAN's median miss was 20%, which misses our bar of 15%, LAK's 20% and HSE06's 18%. r²SCAN's were 20 to 26% too small at three Ga, 43% at the one Zn, and up to 17% too large at three O. With semicore potentials, which we tried afterwards, its median miss was 18%. We found none at In or H, or in a film.", "series": "Quadrupole couplings: single H atoms in oxygen vacancies in amorphous In–Ga–Zn oxide (In:Ga:Zn = 5:1:6)", "cell": {"name": "cell 3, site 79", "atoms_with_no_defect": "In30 Ga6 Zn36 O90", "side_Å": 12.78, "film's_density_g/cm³": 6.14}, "charge": "−1", "hydrogen_is": "H on metal", "metals_about_the_vacant_site_in_the_perfect_film": "In2Zn2", "atoms_within_4_Å_of_the_defect_or_described_below,_by_their_numbers_in_this_cell,_xyz_in_Å": "the vacant site: 0.31 0.20 -0.87; H 161: 0.00 0.00 0.00; Zn 39: 0.33 -1.60 -0.11; Zn 65: 1.22 0.62 0.92; In 14: -0.84 1.92 -1.18; In 8: 0.50 0.46 -3.15; O 82: 0.04 2.34 0.72; O 92: -0.79 -2.12 1.51; O 89: -0.33 -2.42 -1.65; O 158: 2.27 -1.64 0.22; O 93: 1.30 -0.20 2.73; Zn 40: -0.53 -0.89 2.98; O 72: 3.16 1.09 -2.12; O 140: -2.81 1.55 -0.64; O 117: 2.72 1.80 0.80; O 121: -1.61 0.81 2.83; O 81: -3.23 -0.70 0.82; O 116: 2.00 -0.97 -3.61; Ga 31: -3.44 -0.12 -0.93; In 6: 3.61 -1.09 -1.83; O 95: -2.89 -0.70 -2.61; Ga 32: -2.63 -2.46 1.07; In 4: -0.36 2.42 2.85; Zn 62: -2.07 -2.41 -2.38; Ga 35: 4.00 1.53 -0.50; Zn 71: 1.54 3.60 0.76", "about_this_form": ["Its H is bonded as at charge +1, and metals nearby trap the two further electrons. Except in Ga-rich films with no In, such forms nearly always lie over their site's form at +1 in HSE06, even with the Fermi level at the conduction edge.", "The film doesn't go back once this defect is undone, so its changes include a lasting rearrangement."], "nuclei": [{"nucleus": "²H of atom 161", "is": "an H on metal", "neighbours_(and_how_many_O_each_metal_has)": "Zn at 1.63 Å (3 O), Zn at 1.65 Å (3 O), In at 2.40 Å (3 O); nearest O at 2.45 and 2.72 Å", "C_Q_MHz": {"r²SCAN": -0.053, "LAK": -0.055, "HSE06": -0.055}, "η": {"r²SCAN": 0.78, "LAK": 0.77, "HSE06": 0.76}}, {"nucleus": "¹⁷O of atom 72", "is": "the most changed O within 4 Å", "neighbours_(and_how_many_O_each_metal_has)": "Ga at 1.88 Å (4 O), In at 2.11 Å (5 O), In at 2.25 Å (6 O)", "from_the_defect_Å": 3.24, "in_the_perfect_film": "Ga at 1.90 Å (4 O), In at 2.14 Å (5 O), In at 2.22 Å (4 O), In at 2.41 Å (5 O)", "moved_from_there_Å": 0.32, "in_the_perfect_film_in_r²SCAN": {"C_Q_MHz": 2.75, "η": 0.15}, "C_Q_MHz": {"r²SCAN": 2.52, "LAK": 2.34, "HSE06": 2.59}, "η": {"r²SCAN": 0.68, "LAK": 0.7, "HSE06": 0.7}}, {"nucleus": "⁶⁷Zn of atom 39", "is": "the nearest metal to an H on metal", "neighbours": "O at 1.87, 1.97 and 2.03 Å; H at 1.63 Å; nearest metal Zn at 2.60 Å", "from_the_defect_Å": 1.63, "in_the_perfect_film": "O at 1.87, 1.97, 1.99 and 2.03 Å; nearest metal Zn at 2.66 Å", "moved_from_there_Å": 0.11, "in_the_perfect_film_in_r²SCAN": {"C_Q_MHz": -19.8, "η": 0.48}, "C_Q_MHz": {"r²SCAN": -19.5, "LAK": -19.6, "HSE06": -20.4}, "η": {"r²SCAN": 0.67, "LAK": 0.67, "HSE06": 0.66}}, {"nucleus": "¹¹⁵In of atom 14", "is": "a metal with a share of the trapped electrons", "neighbours": "O at 2.07, 2.11 and 2.14 Å; H at 2.40 Å; nearest metal In at 2.79 Å", "from_the_defect_Å": 2.09, "in_the_perfect_film": "O at 2.07, 2.09, 2.11, 2.12 and 2.19 Å; nearest metal Zn at 3.06 Å", "moved_from_there_Å": 0.24, "s_electrons_gained_in_r²SCAN": 0.11, "in_the_perfect_film_in_r²SCAN": {"C_Q_MHz": 153, "η": 0.65}, "C_Q_MHz": {"r²SCAN": -275, "LAK": -286, "HSE06": -291}, "η": {"r²SCAN": 0.2, "LAK": 0.2, "HSE06": 0.2}}, {"nucleus": "¹¹⁵In of atom 8", "is": "a metal with a share of the trapped electrons", "neighbours": "O at 2.12, 2.12 and 2.20 Å; nearest metal In at 2.79 Å", "from_the_defect_Å": 2.3, "in_the_perfect_film": "O at 1.98, 2.02, 2.12 and 2.22 Å; nearest metal In at 3.15 Å", "moved_from_there_Å": 0.78, "s_electrons_gained_in_r²SCAN": 0.11, "in_the_perfect_film_in_r²SCAN": {"C_Q_MHz": -461, "η": 0.37}, "C_Q_MHz": {"r²SCAN": -368, "LAK": -378, "HSE06": -388}, "η": {"r²SCAN": 0.46, "LAK": 0.44, "HSE06": 0.45}}], "other_atoms_within_4_Å": {"columns": "the atom (and its neighbours), its distance from the defect in Å, C_Q in MHz in the perfect film in r²SCAN, the same here in r²SCAN, LAK and HSE06, and η here in r²SCAN", "rows": ["Zn 65 (3 O and 1 H, was 4 O) 1.65 15.4 25.0 25.7 25.7 0.85", "O 82 (In2Zn2) 2.45 -2.98 -3.36 -3.14 -3.62 0.52", "O 92 (InGaZn2) 2.72 1.24 1.45 1.44 1.40 0.62", "O 89 (Zn3) 2.81 -2.54 2.94 2.77 3.06 0.93", "O 158 (In2Zn2, was InZn2) 2.81 2.53 -2.16 -2.07 -2.27 0.47", "O 93 (InZn3) 3.03 -2.00 1.64 1.52 1.70 0.84", "Zn 40 (4 O) 3.16 12.9 13.3 13.6 13.6 0.52", "O 140 (InGaZn) 3.27 5.76 5.27 4.96 5.44 0.37", "O 117 (GaZn3) 3.35 -2.56 -2.30 -2.20 -2.45 0.77", "O 121 (In2Zn2) 3.36 3.11 3.04 2.83 3.16 0.13", "O 81 (InGa2) 3.41 5.67 5.82 5.48 6.04 0.19", "O 116 (In3Zn, was In2Zn) 3.42 5.13 1.91 1.78 1.98 0.83", "Ga 31 (4 O) 3.57 31.2 28.5 28.4 29.3 0.30", "In 6 (6 O, was 5 O) 3.68 -346 -299 -295 -316 0.54", "O 95 (GaZn2, was InGaZn2) 3.75 3.28 4.28 4.09 4.38 0.33", "Ga 32 (5 O) 3.75 -12.7 -15.4 -15.5 -15.8 0.90", "In 4 (5 O) 3.76 -253 -233 -232 -247 0.56", "Zn 62 (4 O) 3.84 -20.6 -21.0 -21.3 -21.8 0.82", "Ga 35 (4 O) 3.94 17.0 13.2 13.3 13.7 0.43", "Zn 71 (5 O) 3.96 -25.5 -25.7 -26.1 -26.7 0.96"]}, "run_times": ["r²SCAN ground state, with core levels and field gradients, in VASP, 2 runs (162 atoms): 588 to 837 s each on 16 vCPUs (AMD EPYC).", "LAK ground state, with core levels and field gradients, in VASP (162 atoms): 481 s on 16 vCPUs (Intel Xeon).", "HSE06 ground state, with core levels and field gradients, in VASP (162 atoms): 3,958 s on 16 vCPUs (Intel Xeon)."]}